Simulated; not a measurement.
{"formula": "AuZnGa2", "space_group": "P2_1/m", "property": "plasma frequency and Fermi velocity", "method": {"name": "r²SCAN", "program": "The DFT code and BoltzTraP2 26.3.1", "known_error": "In our tests on 28 metals, its plasma frequencies missed the measured ones by 13% in the median and were mostly too high, most of all in the magnets Fe and FeSn, at 1.7 and 2.6 times the measured."}, "notes": ["BoltzTraP2 interpolated the bands from 1116 irreducible k-points. The sums over the Fermi surface are at 300 K, without spin–orbit coupling. The plasma frequency is Drude's, unscreened. All electrons are taken to have one mean free path λ, which isn't calculated. Correlations that make electrons heavier are left out."], "structure": {"cell": {"a": 3.947, "b": 7.923, "c": 4.75, "beta": 110.68}, "sites": [["Au", "2e", 0.1888, 0.25, 0.4107], ["Zn", "2e", 0.8726, 0.25, 0.8339], ["Ga", "4f", 0.3586, 0.5377, 0.7266]], "relaxed_in": "r²SCAN", "starting_structure": "a calculated one from the Alexandria database"}, "values": {"plasma_frequency_eV": 6.2, "rms_fermi_velocity_1e5_m_per_s": 10.2, "resistivity_times_mean_free_path_1e-16_ohm_m2": 13.7, "lowest_plasma_frequency_eV": 5.67, "highest_plasma_frequency_eV": 6.65, "resistivity_times_mean_free_path_along_best_axis_1e-16_ohm_m2": 12.1, "resistivity_times_mean_free_path_along_worst_axis_1e-16_ohm_m2": 15.9}, "ground_state": {"method": "r²SCAN", "program": "dft", "energy_above_hull_meV_per_atom": 68, "magnetic_order": "none"}, "notes_on_the_results": {"notes": ["The plasma frequency is 6.65 eV at 3° from the normal to the bc plane, 6.24 along b and 5.67 at 3° from c, with a root mean square of 6.20. On their own k-mesh, these sums have 0.25 states per eV and atom at the Fermi level.", "The resistivity times λ is 12.1 × 10⁻¹⁶ Ω m² at 8° from the normal to the bc plane, 13.7 along b and 15.9 at 8° from c, with a harmonic mean of 13.7."]}, "run_times": {"this_property": ["r²SCAN single point with band energies, 5 runs (8 atoms, 320 k-points): from 8 s (bands at 168 k-points) to 19 s (bands at 1,116 k-points) on 16 vCPUs, summing to 65 s.", "BoltzTraP2, band interpolation and Boltzmann transport, 3 runs (8 atoms, 5 bands): from 12 s (168 irreducible k-points) to 18 s (1,116 irreducible k-points) on 4 vCPUs (AMD EPYC), summing to 44 s.", "Together these used 20 vCPU-minutes."]}}